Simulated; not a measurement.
{"formula": "Zn2MnWO6", "space_group": "P2_1/c", "property": "relaxed structure and formation energy", "method": {"name": "r²SCAN+U (U = 1.7 eV on Mn and 3 eV on W)", "program": "dft", "known_error": "On oxides and halides with a U in our tests, it missed measured formation enthalpies by 0.03 eV per atom and volumes by 1% on average. Its competing phases and elements may have used any of our builds. Put on one zero, their energies agreed within 0.13 meV per atom in nine of ten, but about one magnetic run in fifty ended in another state."}, "notes": ["A learned potential took the relaxation's first steps, and DFT finished it. No distortion of lower symmetry was looked for, except any that an order of spins or orbitals brings, so the crystal may be unstable against one.", "The values with spin–orbit coupling rest on a further run, with no atom moved and the spins started along c. All the others leave it out.", "The hull is built from a list of measured and predicted phases of these elements, in the same method. Most of those were relaxed by a learned potential and then loosely by DFT, which in a few left the potential's cell as it was.", "The energies of the metals with a U, and of O₂, F₂ and Cl₂, each have a shift that is fitted to measured formation enthalpies.", "A label such as O1 counts that element's sites, in the structure's order.", "The formation energy is relative to hcp Zn, Mn's fitted energy, W's fitted energy and O₂'s fitted energy.", "The relaxed crystal is itself among the listed phases, one from the Materials Project.", "Its gap is called direct or indirect in the zone of the magnetic cell, which is twice as large as the crystal's primitive cell and folds its bands.", "The formation energy isn't corrected for spin–orbit coupling.", "In our tests on oxides of divalent Mn or Ni, the gap in r²SCAN with a U was mostly too narrow, by up to 1.8 eV.", "With spin–orbit coupling a gap in r²SCAN+U is usually too narrow, so it needn't be nearer the real one than the gap without.", "r²SCAN+U can choose the wrong magnetic order, or give one to a crystal that really has none."], "caution": "Some of these results are doubtful; see the notes after them.", "values": {"formation_energy_eV_per_atom": -1.937, "energy_above_hull_meV_per_atom": 101, "band_gap_eV": 1.84, "gap_is_direct": false, "least_direct_gap_eV": 1.89, "density_g_per_cm3": 7.18, "volume_Å3_per_atom": 10.77, "magnetic_order": "antiferromagnetic", "kind_of_order_is_decided_in_this_method": true, "net_moment_μB_per_formula_unit": 0.0, "band_gap_with_spin_orbit_eV": 1.74, "dimensions_of_bonding": 3, "is_polar": false, "nearest_neighbours_Å": {"W–O": 1.9, "Zn–O": 1.97, "Mn–O": 2.06}, "neighbours": {"Zn": "6 O (4 at 1.97 to 2.04 and 2 at 2.57 to 2.71 Å) [2 more O at 2.94 Å]", "Mn": "6 O (2 at 2.06, 2 at 2.26 and 2 at 2.28 Å) [MnO₆ octahedron, uneven bonds, angles 79 to 101°]", "W": "6 O (4 at 1.90 and 2 at 1.98 Å) [WO₆ octahedron]", "O1": "1 W at 1.98 Å, 2 Zn at 2.03 and 2.04 Å and 1 Mn at 2.28 Å", "O2": "1 W at 1.90 Å, 2 Zn at 2.02 and 2.57 Å and 1 Mn at 2.06 Å", "O3": "1 W at 1.90 Å, 2 Zn at 1.97 and 2.71 Å and 1 Mn at 2.26 Å"}, "shortest_distances_of_other_pairs_Å": {"Zn–Mn": 3.11, "Zn–W": 3.2, "Zn–Zn": 3.59, "Mn–W": 3.71}, "lowest_mixture_of_other_formulas": [{"formula": "MnWO4", "space_group": "P2/c", "share_of_atoms": 0.6, "formation_energy_eV_per_atom": -2.255, "structure_is_from": "the Materials Project"}, {"formula": "ZnO", "space_group": "P6_3mc", "share_of_atoms": 0.4, "formation_energy_eV_per_atom": -1.71, "structure_is_from": "the Materials Project"}], "energy_above_that_mixture_meV_per_atom": 101}, "structure": {"cell": {"a": 5.244, "b": 5.235, "c": 9.324, "beta": 122.7}, "sites": [["Zn", "4e", 0.2231, 0.0249, 0.7384], ["Mn", "2a", 0, 0, 0], ["W", "2d", 0.5, 0, 0.5], ["O", "4e", 0.1541, 0.1044, 0.2729], ["O", "4e", 0.234, 0.6607, 0.0524], ["O", "4e", 0.4469, 0.191, 0.0881]], "relaxed_in": "r²SCAN+U (U = 1.7 eV on Mn and 3 eV on W)", "before_relaxation": {"source": "a calculated one from the Alexandria database", "space_group": "P2_1/c", "cell": {"a": 5.34, "b": 5.317, "c": 9.487, "beta": 122.78}, "sites": [["Zn", "4e", 0.2222, 0.0229, 0.7384], ["Mn", "2a", 0, 0, 0], ["W", "2d", 0.5, 0, 0.5], ["O", "4e", 0.1546, 0.1044, 0.2723], ["O", "4e", 0.2337, 0.6607, 0.0522], ["O", "4e", 0.4459, 0.1903, 0.0876]]}}, "notes_on_the_results": {"notes": ["Through its 6 O, Zn shares a face with 1 Mn, edges with 1 Zn and 2 W, and corners with 4 Zn (Zn–O–Zn 109 to 124°), 3 Mn and 2 W. Through its 6 O, Mn shares faces with 2 Zn, and corners with 6 Zn and 6 W. Through its 6 O, W shares edges with 4 Zn, and corners with 4 Zn and 6 Mn.", "Another structure of this formula, one from the Materials Project in space group R3, lies 32 meV per atom below the crystal. That structure has a formation energy of −1.969 eV per atom and 11.1 Å³ per atom, and is listed with 10 atoms in its primitive cell. On its own mesh of k-points, that structure's gap is 2.0 eV in r²SCAN+U (a full calculation may find another magnetic order, and a gap that differs by about 1 eV).", "Occupations of the d shells' natural orbitals, out of 1 for each spin, with U = 1.7 eV on Mn and 3 eV on W: Mn, majority 1.00 × 2, 0.99, 0.98, 0.97 and minority 0.11, 0.07, 0.03 × 2, 0.02; W, 0.40, 0.39, 0.35, 0.34, 0.32 in both spins.", "Its band edges weren't searched for again with spin–orbit coupling, so its gap with that may be too wide."]}, "run_times": {"relaxation_and_ground_state": ["The learned potential PET-OMat, first guess at the structure, which DFT may not use (20 atoms): 10 s on 4 vCPUs (Intel Xeon).", "r²SCAN+U single point, 3 runs (20 atoms, spin-polarised): from 16 s (36 k-points) to 19 s (48 k-points, light settings) on 4 vCPUs (AMD EPYC), summing to 54 s.", "r²SCAN+U single point, 10 runs (spin-polarised): from 10 s (20 atoms, 48 k-points, light settings) to 50 s (40 atoms, 96 k-points) on 16 vCPUs (AMD EPYC), summing to 3.2 min.", "r²SCAN+U relaxation (20 atoms, 36 k-points, spin-polarised, 7 steps): 14 s on 16 vCPUs (AMD EPYC).", "r²SCAN+U single point with band energies, 3 runs (40 atoms, spin-polarised): from 26 s (16 k-points, bands at 11 k-points) to 81 s (96 k-points, bands at 21 k-points) on 16 vCPUs (AMD EPYC), summing to 3.1 min.", "r²SCAN+U+SOC single point with band energies (40 atoms, 16 k-points, bands at 11 k-points): 56 s on 16 vCPUs (AMD EPYC).", "Together these used 2.1 vCPU-hours."]}}